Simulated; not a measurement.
{"formula": "LaBr2Cl", "space_group": "P2_1/m", "property": "band gap under pressure", "method": {"name": "r²SCAN+rVV10, from cells of slightly less and more volume with the shape and atoms relaxed, at 0 K", "program": "dft", "known_error": "In our tests of r²SCAN on nine mostly stiff crystals without moments, the gap's dE/d ln V was on average 1.0 eV from the measured one and its dE/dP 7 meV per GPa, though a soft crystal's error per GPa can be many times that."}, "notes": ["The remaining notes are on the crystal's structure and ground state.", "The gap of a halide in r²SCAN+rVV10 is typically 25 to 35% too narrow, by our tests."], "values": {"gap_slope_with_pressure_meV_per_GPa": null, "gap_slope_with_log_volume_eV": null, "least_direct_gap_slope_with_log_volume_eV": -1.55, "hydrostatic_bulk_modulus_GPa": 33.6}, "structure": {"cell": {"a": 7.571, "b": 4.458, "c": 7.746, "beta": 116.61}, "sites": [["La", "2e", 0.1643, 0.25, 0.3326], ["Br", "2e", 0.1259, 0.25, 0.9106], ["Br", "2e", 0.5724, 0.25, 0.7071], ["Cl", "2e", 0.8167, 0.25, 0.4116]], "relaxed_in": "r²SCAN+rVV10", "starting_structure": "a calculated one from the Open Quantum Materials Database"}, "ground_state": {"method": "r²SCAN+rVV10", "program": "dft", "energy_above_hull_meV_per_atom": 0, "band_gap_eV": 3.73, "magnetic_order": "none"}, "notes_on_the_results": {"notes": ["With 2% less and more volume (steps of 0.02 in ln V), and the shape and atoms relaxed, the pressure changes by +0.70 and −0.64 GPa, which is a bulk modulus of 33.6 GPa. Each 1% of volume changes a by 0.51%, b by 0.07% and c by 0.50%, and the angles too.", "The r²SCAN+rVV10 gap changes by +37 meV when squeezed and by −55 meV when stretched. Those make no single slope, as the bottom of the conduction bands moves to another k-point when stretched. The squeezed side alone gives a dE/d ln V of −1.85 eV and the stretched side −2.73, and neither counts as a result.", "The least direct gap changes by +29 meV when squeezed and by −33 meV when stretched, so its dE/d ln V is −1.55 eV and its dE/dP is 46.3 meV per GPa."]}, "run_times": {"this_property": ["r²SCAN+rVV10 relaxation in a fixed cell, 9 runs (8 atoms, 180 k-points): from 7 s (1 step) to 18 s (3 steps) on 16 vCPUs (Intel Xeon), summing to 1.9 min.", "r²SCAN+rVV10 single point with band energies, 3 runs (8 atoms, 45 k-points): from 18 s (bands at 55 k-points) to 19 s (bands at 56 k-points) on 4 vCPUs (Intel Xeon), summing to 55 s.", "Together these used 34 vCPU-minutes."]}}